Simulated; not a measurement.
{"formula": "Ca2Ag", "space_group": "P-62m", "property": "electric field gradients and quadrupole couplings", "method": {"name": "r²SCAN", "program": "dft", "known_error": "In our tests on 74 crystals, 83 quadrupole couplings of various elements lay typically 10% from the measured ones, and within 25% four times in five, though small ones can be far off."}, "notes": ["The gradients are for atoms at rest. Vzz is the tensor's principal value of largest size. A coupling is the size of eQVzz/h, for the isotope's tabulated quadrupole moment Q (Stone, IAEA, INDC(NDS)-0833, 2021). A site's number counts its element's sites in the structure's order."], "caution": "Some of these results are doubtful; see the notes after them.", "values": {"sites": {"Ca1": {"Vzz_1e21_V_per_m2": 1.15, "asymmetry": 0.26, "Vzz_axis": "at right angles to c (towards a neighbouring Ag)", "isotope": "43Ca", "quadrupole_coupling_size_MHz": 1.13, "highest_NQR_line_MHz": 0.241}, "Ca2": {"Vzz_1e21_V_per_m2": -0.6, "asymmetry": 0.51, "Vzz_axis": "at right angles to c", "isotope": "43Ca", "quadrupole_coupling_size_MHz": 0.597, "highest_NQR_line_MHz": 0.124}, "Ag1": {"Vzz_1e21_V_per_m2": 2.97, "asymmetry": 0.0}, "Ag2": {"Vzz_1e21_V_per_m2": -1.47, "asymmetry": 0.0}}}, "structure": {"cell": {"a": 8.236, "c": 4.684}, "sites": [["Ca", "3f", 0.4075, 0, 0], ["Ca", "3g", 0.7423, 0, 0.5], ["Ag", "1a", 0, 0, 0], ["Ag", "2d", "1/3", "2/3", 0.5]], "relaxed_in": "r²SCAN", "starting_structure": "a calculated one from the Alexandria database"}, "ground_state": {"method": "r²SCAN", "program": "dft", "energy_above_hull_meV_per_atom": 22, "magnetic_order": "none"}, "notes_on_the_results": {"notes": ["At Ag1 and Ag2, a coarser mesh of k-points may change the gradient by up to a quarter, or by 0.04 × 10²¹ V/m² where it is small.", "The remaining notes are on the crystal's structure and ground state.", "Another structure of this formula, one from Alexandria in space group Pnma, lies 12 meV per atom below the crystal."]}, "run_times": {"this_property": ["r²SCAN single point with electric field gradients (9 atoms, 1,800 k-points): 19 s on 16 vCPUs (Intel Xeon).", "r²SCAN single point with electric field gradients (9 atoms, 896 k-points): 57 s on 4 vCPUs (Intel Xeon).", "Together these used 8.9 vCPU-minutes."]}}